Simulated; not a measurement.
{"formula": "Sr2Ag2Al3", "space_group": "C2/m", "property": "Bader charges", "method": {"name": "r²SCAN, with Bader's analysis of the density", "program": "our DFT code", "known_error": "In our tests on over 100 crystals, our DFT code's and VASP's mean charges of an element differed by 0.01 e in the median, and by about 0.3 e at most, in perchlorates, where our DFT code's match a calculation with all the electrons."}, "notes": ["Sites are numbered by element in the order of the structure's list, and are given only where an element's atoms differ by 0.05 e or more.", "A Bader charge is not an oxidation state: in a salt it's usually smaller, and in an alloy it also counts how the atoms share the space.", "Our own script averages the atoms' charges, and gives any maximum of the density on a bond between two like atoms of a non-metal or metalloid to those atoms.", "Electrons between the atoms, as in an electride, count as an atom's unless the density has a maximum there."], "structure": {"cell": {"a": 11.671, "b": 4.378, "c": 7.792, "beta": 122.18}, "sites": [["Sr", "4i", 0.3676, 0, 0.2385], ["Ag", "4i", 0.3683, 0, 0.7977], ["Al", "2a", 0, 0, 0], ["Al", "4i", 0.1523, 0, 0.4297]], "relaxed_in": "r²SCAN", "starting_structure": "a calculated one from the Alexandria database"}, "values": {"mean_charges_e": {"Sr": 1.29, "Ag": -1.72, "Al": 0.29}, "charges_of_unlike_sites_e": {"Al1": 0.48, "Al2": 0.19}, "mean_basin_volumes_Å3": {"Sr": 21.4, "Ag": 30.5, "Al": 21.5}}, "ground_state": {"method": "r²SCAN", "program": "our DFT code", "energy_above_hull_meV_per_atom": 44, "magnetic_order": "none"}, "run_times": {"this_property": ["Our DFT code, r²SCAN single point with Bader charges (7 atoms, 540 k-points): 9 s on 16 vCPUs (AMD EPYC)."]}}